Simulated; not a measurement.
{"series": "Responses to fields and strains: AlN with n B on cation sites, in a cell of 48 formula units, stress-free", "what_changes": "the number n", "about": "These values are gathered from the members' own records, and the series may have further members that aren't given here. A pair of members is compared in the methods that have both. The methods disagree on it if two put it in opposite orders, each by more than any stated margin, and it's otherwise too close to tell if one is within that margin. Signs are counted likewise. A percentage is null where the mean size is within the margin. Agreement between methods doesn't show that they're right.", "quantities": [{"quantity": "the wurtzite phase's static permittivity along c", "methods_and_checks": ["DFT, for one domain at 0 K, from structures that the learned potential PET-MAD proposed. Each functional has its own relaxations. Against measurements, the static permittivity of stress-free cells in r²SCAN+rVV10 had errors of −35 to +15% (9 values) in AlN and its alloys."], "members": [{"member": "n = 0 (Al48N48)", "r²SCAN+rVV10": 9.15, "r²SCAN": 9.17, "PBEsol": 9.79, "LDA": 9.53, "HSE06": 9.15}, {"member": "n = 1 (Al47BN48)", "r²SCAN+rVV10": 9.23, "r²SCAN": 9.26, "PBEsol": 9.87, "LDA": 9.6, "HSE06": 9.22}, {"member": "n = 2 (Al46B2N48)", "r²SCAN+rVV10": 9.32, "r²SCAN": 9.35, "PBEsol": 9.94, "LDA": 9.67, "HSE06": 9.29}, {"member": "n = 3 (Al45B3N48)", "r²SCAN+rVV10": 9.44, "r²SCAN": 9.47, "PBEsol": 10.04, "LDA": 9.76, "HSE06": 9.38}, {"member": "n = 4 (Al44B4N48)", "r²SCAN+rVV10": 9.61, "r²SCAN": 9.65, "PBEsol": 10.18, "LDA": 9.89, "HSE06": 9.52}, {"member": "n = 6 (Al42B6N48)", "r²SCAN+rVV10": 9.81, "r²SCAN": 9.86, "PBEsol": 10.33, "LDA": 10.02, "HSE06": 9.66}, {"member": "n = 8 (Al40B8N48)", "r²SCAN+rVV10": 10.05, "r²SCAN": 10.12, "PBEsol": 10.5, "LDA": 10.17, "HSE06": 9.84}, {"member": "n = 10 (Al38B10N48)", "r²SCAN+rVV10": 10.56, "r²SCAN": 10.72, "PBEsol": 10.82, "LDA": 10.43, "HSE06": 10.17}, {"member": "n = 12 (Al36B12N48)", "r²SCAN+rVV10": 11.8, "r²SCAN": 11.56, "PBEsol": 12.54, "LDA": 12.98, "HSE06": 10.96}], "agreement": {"margin": 0.05, "all methods": {"on_each_member's_sign": {"agree": 9, "disagree": 0}, "on_each_pair's_order": {"agree": 36, "disagree": 0}}, "r²SCAN against r²SCAN+rVV10": {"on_each_member's_sign": {"agree": 9, "disagree": 0}, "on_each_pair's_order": {"agree": 36, "disagree": 0}, "mean_difference": 0.0211, "mean_absolute_difference_as_percent_of_the_mean_size": 0.8, "mean_absolute_difference_in_changes_between_members_as_percent_of_their_mean_size": 11.0}, "PBEsol against r²SCAN+rVV10": {"on_each_member's_sign": {"agree": 9, "disagree": 0}, "on_each_pair's_order": {"agree": 36, "disagree": 0}, "mean_difference": 0.56, "mean_absolute_difference_as_percent_of_the_mean_size": 5.7, "mean_absolute_difference_in_changes_between_members_as_percent_of_their_mean_size": 16.9}, "LDA against r²SCAN+rVV10": {"on_each_member's_sign": {"agree": 9, "disagree": 0}, "on_each_pair's_order": {"agree": 36, "disagree": 0}, "mean_difference": 0.342, "mean_absolute_difference_as_percent_of_the_mean_size": 3.8, "mean_absolute_difference_in_changes_between_members_as_percent_of_their_mean_size": 39.0}, "HSE06 against r²SCAN+rVV10": {"on_each_member's_sign": {"agree": 9, "disagree": 0}, "on_each_pair's_order": {"agree": 36, "disagree": 0}, "mean_difference": -0.198, "mean_absolute_difference_as_percent_of_the_mean_size": 2.0, "mean_absolute_difference_in_changes_between_members_as_percent_of_their_mean_size": 30.1}}}, {"quantity": "the wurtzite phase's e33, in C/m²", "methods_and_checks": ["DFT, for one domain at 0 K, from structures that the learned potential PET-MAD proposed. Each functional has its own relaxations. Against measurements, the constants e of stress-free cells in r²SCAN+rVV10 had errors of −13 to +24% (14 values) in AlN and its alloys."], "members": [{"member": "n = 0 (Al48N48)", "r²SCAN+rVV10": 1.51, "r²SCAN": 1.46, "PBEsol": 1.59, "LDA": 1.64, "HSE06": 1.53}, {"member": "n = 1 (Al47BN48)", "r²SCAN+rVV10": 1.49, "r²SCAN": 1.44, "PBEsol": 1.57, "LDA": 1.64, "HSE06": 1.52}, {"member": "n = 2 (Al46B2N48)", "r²SCAN+rVV10": 1.47, "r²SCAN": 1.42, "PBEsol": 1.56, "LDA": 1.62, "HSE06": 1.5}, {"member": "n = 3 (Al45B3N48)", "r²SCAN+rVV10": 1.43, "r²SCAN": 1.38, "PBEsol": 1.53, "LDA": 1.59, "HSE06": 1.47}, {"member": "n = 4 (Al44B4N48)", "r²SCAN+rVV10": 1.39, "r²SCAN": 1.33, "PBEsol": 1.51, "LDA": 1.58, "HSE06": 1.44}, {"member": "n = 6 (Al42B6N48)", "r²SCAN+rVV10": 1.28, "r²SCAN": 1.23, "PBEsol": 1.43, "LDA": 1.5, "HSE06": 1.36}, {"member": "n = 8 (Al40B8N48)", "r²SCAN+rVV10": 1.18, "r²SCAN": 1.11, "PBEsol": 1.37, "LDA": 1.45, "HSE06": 1.29}, {"member": "n = 10 (Al38B10N48)", "r²SCAN+rVV10": 0.97, "r²SCAN": 0.86, "PBEsol": 1.24, "LDA": 1.34, "HSE06": 1.14}, {"member": "n = 12 (Al36B12N48)", "r²SCAN+rVV10": 1.05, "r²SCAN": 1.0, "PBEsol": 1.17, "LDA": 1.16, "HSE06": 1.16}], "agreement": {"margin": 0.015, "all methods": {"on_each_member's_sign": {"agree": 9, "disagree": 0}, "on_each_pair's_order": {"agree": 32, "disagree": 1, "too_close_to_tell": 3}}, "r²SCAN against r²SCAN+rVV10": {"on_each_member's_sign": {"agree": 9, "disagree": 0}, "on_each_pair's_order": {"agree": 36, "disagree": 0}, "mean_difference": -0.06, "mean_absolute_difference_as_percent_of_the_mean_size": 4.6, "mean_absolute_difference_in_changes_between_members_as_percent_of_their_mean_size": 7.6}, "PBEsol against r²SCAN+rVV10": {"on_each_member's_sign": {"agree": 9, "disagree": 0}, "on_each_pair's_order": {"agree": 34, "disagree": 1, "too_close_to_tell": 1}, "mean_difference": 0.133, "mean_absolute_difference_as_percent_of_the_mean_size": 10.2, "mean_absolute_difference_in_changes_between_members_as_percent_of_their_mean_size": 29.2}, "LDA against r²SCAN+rVV10": {"on_each_member's_sign": {"agree": 9, "disagree": 0}, "on_each_pair's_order": {"agree": 33, "disagree": 1, "too_close_to_tell": 2}, "mean_difference": 0.194, "mean_absolute_difference_as_percent_of_the_mean_size": 14.9, "mean_absolute_difference_in_changes_between_members_as_percent_of_their_mean_size": 39.0}, "HSE06 against r²SCAN+rVV10": {"on_each_member's_sign": {"agree": 9, "disagree": 0}, "on_each_pair's_order": {"agree": 35, "disagree": 0, "too_close_to_tell": 1}, "mean_difference": 0.0711, "mean_absolute_difference_as_percent_of_the_mean_size": 5.4, "mean_absolute_difference_in_changes_between_members_as_percent_of_their_mean_size": 24.7}}}, {"quantity": "the wurtzite phase's d33 with its plane clamped, in pm/V", "methods_and_checks": ["DFT, for one domain at 0 K, from structures that the learned potential PET-MAD proposed. Each functional has its own relaxations. Against measurements, the constants d of stress-free cells in r²SCAN+rVV10 had errors of −22 to +28% (9 values) in AlN and its alloys."], "members": [{"member": "n = 0 (Al48N48)", "r²SCAN+rVV10": 3.92, "r²SCAN": 3.81, "PBEsol": 4.48, "LDA": 4.43, "HSE06": 4.02}, {"member": "n = 1 (Al47BN48)", "r²SCAN+rVV10": 3.83, "r²SCAN": 3.72, "PBEsol": 4.4, "LDA": 4.37, "HSE06": 3.94}, {"member": "n = 2 (Al46B2N48)", "r²SCAN+rVV10": 3.74, "r²SCAN": 3.63, "PBEsol": 4.3, "LDA": 4.27, "HSE06": 3.85}, {"member": "n = 3 (Al45B3N48)", "r²SCAN+rVV10": 3.61, "r²SCAN": 3.49, "PBEsol": 4.17, "LDA": 4.15, "HSE06": 3.73}, {"member": "n = 4 (Al44B4N48)", "r²SCAN+rVV10": 3.51, "r²SCAN": 3.38, "PBEsol": 4.12, "LDA": 4.1, "HSE06": 3.66}, {"member": "n = 6 (Al42B6N48)", "r²SCAN+rVV10": 3.17, "r²SCAN": 3.04, "PBEsol": 3.77, "LDA": 3.78, "HSE06": 3.34}, {"member": "n = 8 (Al40B8N48)", "r²SCAN+rVV10": 2.92, "r²SCAN": 2.76, "PBEsol": 3.61, "LDA": 3.64, "HSE06": 3.17}, {"member": "n = 10 (Al38B10N48)", "r²SCAN+rVV10": 2.37, "r²SCAN": 2.12, "PBEsol": 3.17, "LDA": 3.26, "HSE06": 2.75}, {"member": "n = 12 (Al36B12N48)", "r²SCAN+rVV10": 2.58, "r²SCAN": 2.47, "PBEsol": 3.07, "LDA": 2.92, "HSE06": 2.83}], "agreement": {"margin": 0.05, "all methods": {"on_each_member's_sign": {"agree": 9, "disagree": 0}, "on_each_pair's_order": {"agree": 34, "disagree": 1, "too_close_to_tell": 1}}, "r²SCAN against r²SCAN+rVV10": {"on_each_member's_sign": {"agree": 9, "disagree": 0}, "on_each_pair's_order": {"agree": 36, "disagree": 0}, "mean_difference": -0.137, "mean_absolute_difference_as_percent_of_the_mean_size": 4.1, "mean_absolute_difference_in_changes_between_members_as_percent_of_their_mean_size": 6.4}, "PBEsol against r²SCAN+rVV10": {"on_each_member's_sign": {"agree": 9, "disagree": 0}, "on_each_pair's_order": {"agree": 34, "disagree": 1, "too_close_to_tell": 1}, "mean_difference": 0.604, "mean_absolute_difference_as_percent_of_the_mean_size": 18.3, "mean_absolute_difference_in_changes_between_members_as_percent_of_their_mean_size": 14.7}, "LDA against r²SCAN+rVV10": {"on_each_member's_sign": {"agree": 9, "disagree": 0}, "on_each_pair's_order": {"agree": 34, "disagree": 1, "too_close_to_tell": 1}, "mean_difference": 0.586, "mean_absolute_difference_as_percent_of_the_mean_size": 17.8, "mean_absolute_difference_in_changes_between_members_as_percent_of_their_mean_size": 25.3}, "HSE06 against r²SCAN+rVV10": {"on_each_member's_sign": {"agree": 9, "disagree": 0}, "on_each_pair's_order": {"agree": 36, "disagree": 0}, "mean_difference": 0.182, "mean_absolute_difference_as_percent_of_the_mean_size": 5.5, "mean_absolute_difference_in_changes_between_members_as_percent_of_their_mean_size": 15.5}}}, {"quantity": "the wurtzite phase's thickness coupling kt², in %", "methods_and_checks": ["DFT, for one domain at 0 K, from structures that the learned potential PET-MAD proposed. Each functional has its own relaxations. Against measurements, the coupling of stress-free cells in r²SCAN+rVV10 had errors of −4 to +94% (7 values) in AlN and its alloys."], "members": [{"member": "n = 0 (Al48N48)", "r²SCAN+rVV10": 6.8, "r²SCAN": 6.4, "PBEsol": 7.6, "LDA": 7.9, "HSE06": 7.1}, {"member": "n = 1 (Al47BN48)", "r²SCAN+rVV10": 6.5, "r²SCAN": 6.1, "PBEsol": 7.3, "LDA": 7.8, "HSE06": 6.8}, {"member": "n = 2 (Al46B2N48)", "r²SCAN+rVV10": 6.2, "r²SCAN": 5.9, "PBEsol": 7.1, "LDA": 7.5, "HSE06": 6.6}, {"member": "n = 3 (Al45B3N48)", "r²SCAN+rVV10": 5.8, "r²SCAN": 5.4, "PBEsol": 6.7, "LDA": 7.1, "HSE06": 6.2}, {"member": "n = 4 (Al44B4N48)", "r²SCAN+rVV10": 5.4, "r²SCAN": 5.0, "PBEsol": 6.5, "LDA": 6.9, "HSE06": 5.9}, {"member": "n = 6 (Al42B6N48)", "r²SCAN+rVV10": 4.5, "r²SCAN": 4.1, "PBEsol": 5.6, "LDA": 6.0, "HSE06": 5.0}, {"member": "n = 8 (Al40B8N48)", "r²SCAN+rVV10": 3.7, "r²SCAN": 3.3, "PBEsol": 5.1, "LDA": 5.5, "HSE06": 4.5}, {"member": "n = 10 (Al38B10N48)", "r²SCAN+rVV10": 2.4, "r²SCAN": 1.9, "PBEsol": 3.9, "LDA": 4.5, "HSE06": 3.4}, {"member": "n = 12 (Al36B12N48)", "r²SCAN+rVV10": 2.5, "r²SCAN": 2.4, "PBEsol": 3.1, "LDA": 2.9, "HSE06": 3.3}], "agreement": {"margin": 0.15, "all methods": {"on_each_member's_sign": {"agree": 9, "disagree": 0}, "on_each_pair's_order": {"agree": 34, "disagree": 1, "too_close_to_tell": 1}}, "r²SCAN against r²SCAN+rVV10": {"on_each_member's_sign": {"agree": 9, "disagree": 0}, "on_each_pair's_order": {"agree": 35, "disagree": 0, "too_close_to_tell": 1}, "mean_difference": -0.367, "mean_absolute_difference_as_percent_of_the_mean_size": 7.5, "mean_absolute_difference_in_changes_between_members_as_percent_of_their_mean_size": 5.3}, "PBEsol against r²SCAN+rVV10": {"on_each_member's_sign": {"agree": 9, "disagree": 0}, "on_each_pair's_order": {"agree": 35, "disagree": 0, "too_close_to_tell": 1}, "mean_difference": 1.01, "mean_absolute_difference_as_percent_of_the_mean_size": 20.8, "mean_absolute_difference_in_changes_between_members_as_percent_of_their_mean_size": 17.3}, "LDA against r²SCAN+rVV10": {"on_each_member's_sign": {"agree": 9, "disagree": 0}, "on_each_pair's_order": {"agree": 34, "disagree": 0, "too_close_to_tell": 2}, "mean_difference": 1.37, "mean_absolute_difference_as_percent_of_the_mean_size": 28.1, "mean_absolute_difference_in_changes_between_members_as_percent_of_their_mean_size": 26.5}, "HSE06 against r²SCAN+rVV10": {"on_each_member's_sign": {"agree": 9, "disagree": 0}, "on_each_pair's_order": {"agree": 35, "disagree": 0, "too_close_to_tell": 1}, "mean_difference": 0.556, "mean_absolute_difference_as_percent_of_the_mean_size": 11.4, "mean_absolute_difference_in_changes_between_members_as_percent_of_their_mean_size": 14.5}}}, {"quantity": "the wurtzite phase's C33, in GPa", "methods_and_checks": ["DFT, for one domain at 0 K, from structures that the learned potential PET-MAD proposed. Each functional has its own relaxations. Against measurements, the stiffness of stress-free cells in r²SCAN+rVV10 had errors of −16 to +14% (19 values) in AlN and its alloys."], "members": [{"member": "n = 0 (Al48N48)", "r²SCAN+rVV10": 384.0, "r²SCAN": 384.0, "PBEsol": 354.0, "LDA": 371.0, "HSE06": 381.0}, {"member": "n = 1 (Al47BN48)", "r²SCAN+rVV10": 388.0, "r²SCAN": 387.0, "PBEsol": 358.0, "LDA": 374.0, "HSE06": 385.0}, {"member": "n = 2 (Al46B2N48)", "r²SCAN+rVV10": 392.0, "r²SCAN": 392.0, "PBEsol": 362.0, "LDA": 379.0, "HSE06": 390.0}, {"member": "n = 3 (Al45B3N48)", "r²SCAN+rVV10": 396.0, "r²SCAN": 395.0, "PBEsol": 367.0, "LDA": 384.0, "HSE06": 394.0}, {"member": "n = 4 (Al44B4N48)", "r²SCAN+rVV10": 396.0, "r²SCAN": 394.0, "PBEsol": 367.0, "LDA": 385.0, "HSE06": 394.0}, {"member": "n = 6 (Al42B6N48)", "r²SCAN+rVV10": 405.0, "r²SCAN": 403.0, "PBEsol": 378.0, "LDA": 397.0, "HSE06": 405.0}, {"member": "n = 8 (Al40B8N48)", "r²SCAN+rVV10": 404.0, "r²SCAN": 401.0, "PBEsol": 380.0, "LDA": 399.0, "HSE06": 407.0}, {"member": "n = 10 (Al38B10N48)", "r²SCAN+rVV10": 410.0, "r²SCAN": 405.0, "PBEsol": 390.0, "LDA": 410.0, "HSE06": 416.0}, {"member": "n = 12 (Al36B12N48)", "r²SCAN+rVV10": 406.0, "r²SCAN": 404.0, "PBEsol": 382.0, "LDA": 399.0, "HSE06": 410.0}], "agreement": {"margin": 1.5, "all methods": {"on_each_member's_sign": {"agree": 9, "disagree": 0}, "on_each_pair's_order": {"agree": 31, "disagree": 1, "too_close_to_tell": 4}}, "r²SCAN against r²SCAN+rVV10": {"on_each_member's_sign": {"agree": 9, "disagree": 0}, "on_each_pair's_order": {"agree": 32, "disagree": 0, "too_close_to_tell": 4}, "mean_difference": -1.78, "mean_absolute_difference_as_percent_of_the_mean_size": 0.4, "mean_absolute_difference_in_changes_between_members_as_percent_of_their_mean_size": 16.7}, "PBEsol against r²SCAN+rVV10": {"on_each_member's_sign": {"agree": 9, "disagree": 0}, "on_each_pair's_order": {"agree": 33, "disagree": 0, "too_close_to_tell": 3}, "mean_difference": -27.0, "mean_absolute_difference_as_percent_of_the_mean_size": 6.8, "mean_absolute_difference_in_changes_between_members_as_percent_of_their_mean_size": 37.5}, "LDA against r²SCAN+rVV10": {"on_each_member's_sign": {"agree": 9, "disagree": 0}, "on_each_pair's_order": {"agree": 32, "disagree": 0, "too_close_to_tell": 4}, "mean_difference": -9.22, "mean_absolute_difference_as_percent_of_the_mean_size": 2.3, "mean_absolute_difference_in_changes_between_members_as_percent_of_their_mean_size": 50.0}, "HSE06 against r²SCAN+rVV10": {"on_each_member's_sign": {"agree": 9, "disagree": 0}, "on_each_pair's_order": {"agree": 33, "disagree": 0, "too_close_to_tell": 3}, "mean_difference": 0.111, "mean_absolute_difference_as_percent_of_the_mean_size": 0.7, "mean_absolute_difference_in_changes_between_members_as_percent_of_their_mean_size": 35.9}}}]}